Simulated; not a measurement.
{"formula": "CaFeCoSi2", "space_group": "I-4m2", "property": "plasma frequency and Fermi velocity", "method": {"name": "r²SCAN", "program": "The DFT code and BoltzTraP2 26.3.1", "known_error": "In our tests on 28 metals, its plasma frequencies missed the measured ones by 13% in the median and were mostly too high, most of all in the magnets Fe and FeSn, at 1.7 and 2.6 times the measured."}, "notes": ["BoltzTraP2 interpolated the bands from 396 irreducible k-points. The sums over the Fermi surface are at 300 K, without spin–orbit coupling, averaged over magnetic domains. The plasma frequency is Drude's, unscreened. All electrons are taken to have one mean free path λ, which isn't calculated. Correlations that make electrons heavier are left out.", "These are the figures of the magnetic order that is given, and can change much with that order.", "The remaining notes are on the crystal's structure and ground state.", "r²SCAN puts the magnetic metals Cr, Fe and Co too low in energy beside many of their compounds, so one that has been made can seem unstable, most of all where that element is among its competing phases.", "r²SCAN can give a metal moments that are too large, or that the real one lacks, and can choose the wrong order."], "caution": "The crystal's structure or ground state is in some doubt; see the notes after the results.", "values": {"plasma_frequency_eV": 2.3, "rms_fermi_velocity_1e5_m_per_s": 2.52, "resistivity_times_mean_free_path_1e-16_ohm_m2": 25.3, "lowest_plasma_frequency_eV": 1.98, "highest_plasma_frequency_eV": 2.44, "resistivity_times_mean_free_path_along_best_axis_1e-16_ohm_m2": 22.9, "resistivity_times_mean_free_path_along_worst_axis_1e-16_ohm_m2": 32.1}, "structure": {"cell": {"a": 3.921, "c": 9.856}, "sites": [["Ca", "2a", 0, 0, 0], ["Fe", "2c", 0, 0.5, 0.25], ["Co", "2d", 0, 0.5, 0.75], ["Si", "4e", 0, 0, 0.3662]], "relaxed_in": "r²SCAN", "starting_structure": "a calculated one from the Alexandria database"}, "ground_state": {"method": "r²SCAN", "program": "dft", "energy_above_hull_meV_per_atom": 54, "magnetic_order": "antiferromagnetic", "kind_of_order_is_decided_in_this_method": false}, "notes_on_the_results": {"notes": ["The plasma frequency is 2.44 eV in the ab plane and 1.98 along c, with a root mean square of 2.30. On their own k-mesh, these sums have 0.48 states per eV and atom at the Fermi level.", "The resistivity times λ is 22.9 × 10⁻¹⁶ Ω m² in the ab plane and 32.1 along c, with a harmonic mean of 25.3.", "The remaining notes are on the crystal's structure and ground state.", "The magnetic order is undecided, since the lowest states are too close to rank with confidence.", "In its magnetic order, a distortion strains the crystal by up to 0.3%, which is averaged out in the structure that is given."]}, "run_times": {"this_property": ["r²SCAN single point with band energies, 3 runs (10 atoms, 588 k-points, spin-polarised): from 33 s (bands at 134 k-points) to 59 s (bands at 396 k-points) on 16 vCPUs (AMD EPYC), summing to 2.3 min.", "BoltzTraP2, band interpolation and Boltzmann transport, 2 runs (10 atoms, 14 bands): 5 s (134 irreducible k-points) and 6 s (396 irreducible k-points) on 4 vCPUs (AMD EPYC).", "Together these used 38 vCPU-minutes."]}}